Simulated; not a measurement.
{"formula": "In8Se", "space_group": "I4/mmm", "property": "phonon-limited electrical resistivity", "method": {"name": "An attempt at harmonic phonons and their coupling to the electrons by linear response in r²SCAN, without spin–orbit coupling", "program": "dft", "known_error": "In our tests, several metals that have been made had an imaginary phonon in PBEsol, and of the 48 that didn't, three had one in r²SCAN."}, "structure": {"cell": {"a": 11.672, "c": 3.499}, "sites": [["In", "8h", 0.3472, 0.3472, 0], ["In", "8i", 0.3342, 0, 0], ["Se", "2a", 0, 0, 0]], "relaxed_in": "r²SCAN", "starting_structure": "a calculated one from the Alexandria database"}, "values": {"resistivity_300K_microohm_cm": null}, "ground_state": {"method": "r²SCAN", "program": "dft", "energy_above_hull_meV_per_atom": 99, "magnetic_order": "none"}, "notes_on_the_results": {"notes": ["No value is given. In r²SCAN it has an imaginary harmonic phonon, of 3.5i meV at Γ. The crystal may distort, or be held by its atoms' own motion, or the functional may be wrong. A mode this small can also come from too few k-points. In that phonon, Se has 69% of the atoms' mean square displacement and In 31%. That displacement is 100% along c. Of the mean square motion between Se and its nearest neighbours (In), 32% is along the bonds and the rest across them."]}, "run_times": {"this_property": ["r²SCAN single point, 2 runs (9 atoms): 3 s (40 k-points) and 17 s (375 k-points) on 4 vCPUs.", "r²SCAN relaxation (9 atoms, 192 k-points, 2 steps): 15 s on 4 vCPUs (Intel Xeon 6975P-C).", "r²SCAN DFPT electron–phonon coupling with its ground state, Boltzmann resistivity and Eliashberg equations, stopped early after an imaginary phonon (9 atoms, 135 k-points, 5-point q-mesh): 2.6 min on 60 vCPUs (Intel Xeon).", "Together these used 2.6 vCPU-hours."]}}